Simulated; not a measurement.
{"formula": "Ta4NbRu5", "space_group": "P4/mmm", "property": "Mössbauer parameters", "of": {"nucleus": "99Ru"}, "method": {"name": "r²SCAN", "program": "dft", "known_error": "In our tests its isomer shifts missed 11 measured ones by 0.06 mm/s on average, of a range of 1.9."}, "notes": ["The parameters are for atoms at rest. Velocities are for the γ ray of 89.4 keV. The coupling is eQVzz, for the excited level's tabulated quadrupole moment Q of +231 mb (Stone, IAEA, INDC(NDS)-0833, 2021). A site's number counts its element's sites in the structure's order.", "The hyperfine field rests on the calculated magnetic order, leaves out its orbital and dipolar parts, which can be as large, and isn't given as a value. In our tests on two oxides, with parallel spins, it was 0.9 and 2.9 times the measured one.", "The isomer shift is against Ru metal, from the density at the nucleus by a straight line that is fitted to the measured shifts of 11 sites. Four of those are complex ions, which we calculated in salts of our own choice. We haven't compared this nucleus's calculated couplings with measured ones.", "Spin–orbit coupling is left out, which can move the gradients at and beside Ta. In our tests it moved some heavy elements' by next to nothing, and Bi's in Bi₂Se₃ by over half.", "The gradients are those of the magnetic state, whose order, uneven filling of the orbitals or slight distortion can give a site a gradient or an asymmetry that the structure's symmetry forbids."], "caution": "Some of these results are doubtful; see the notes after them.", "values": {"sites": {"Ru1": {"isomer_shift_mm_per_s": 0.02, "quadrupole_coupling_mm_per_s": 0.21, "Vzz_1e21_V_per_m2": 2.7, "asymmetry": 0, "Vzz_axis": "along c", "contact_hyperfine_field_T": null}, "Ru2": {"isomer_shift_mm_per_s": 0.02, "quadrupole_coupling_mm_per_s": -0.01, "contact_hyperfine_field_T": null}, "Ru3": {"isomer_shift_mm_per_s": 0.01, "quadrupole_coupling_mm_per_s": 0.07, "Vzz_1e21_V_per_m2": 0.94, "asymmetry": 0, "Vzz_axis": "along c", "contact_hyperfine_field_T": null}}, "mean_isomer_shift_mm_per_s": 0.01}, "structure": {"cell": {"a": 3.05, "c": 17.002}, "sites": [["Ta", "2g", 0, 0, 0.2011], ["Ta", "2g", 0, 0, 0.4003], ["Nb", "1a", 0, 0, 0], ["Ru", "1d", 0.5, 0.5, 0.5], ["Ru", "2h", 0.5, 0.5, 0.1112], ["Ru", "2h", 0.5, 0.5, 0.2977]], "relaxed_in": "r²SCAN", "starting_structure": "a calculated one from the Alexandria database"}, "ground_state": {"method": "r²SCAN", "program": "dft", "energy_above_hull_meV_per_atom": 60, "magnetic_order": "ferromagnetic", "kind_of_order_is_decided_in_this_method": false}, "notes_on_the_results": {"notes": ["At Ru1 the calculation gives a contact hyperfine field of +0.8 T, counted as positive along the crystal's net spin moment.", "At Ru2, a coarser mesh of k-points changes the quadrupole coupling by 0.01 mm/s.", "So its gradient, in 10²¹ V/m², isn't given as a value: Vzz = −0.121 along c and η = 0.", "At Ru2 the calculation gives a contact hyperfine field of +1.5 T, counted as positive along the crystal's net spin moment.", "At Ru3 the calculation gives a contact hyperfine field of +0.4 T, counted as positive along the crystal's net spin moment.", "By Löwdin's projections, Ru1's d orbitals hold 7.34 electrons, and dxy + dx²−y² − (dxz + dyz)/2 − dz² is −0.06, with z along the axis of Vzz; Ru2's d orbitals hold 7.32 electrons, and dxy + dx²−y² − (dxz + dyz)/2 − dz² is −0.07, with z along the axis of Vzz; Ru3's d orbitals hold 7.33 electrons, and dxy + dx²−y² − (dxz + dyz)/2 − dz² is −0.04, with z along the axis of Vzz. These counts move charge from anions to cations, so they compare only between sites with like neighbours, and to about 0.03 electron. A positive imbalance makes Vzz more positive, but uneven p orbitals, which aren't counted, often outweigh it.", "The remaining notes are on the crystal's structure and ground state.", "The magnetic order is undecided, since the lowest states are too close to rank with confidence. DFT often gives a metal weak moments that the real one lacks, so this one's may not be real."]}, "run_times": {"this_property": ["r²SCAN single point with electric field gradients, 2 runs (10 atoms, spin-polarised): 31 s (1,156 k-points) and 97 s (2,646 k-points) on 16 vCPUs (AMD EPYC).", "r²SCAN single point (10 atoms, 512 k-points, spin-polarised): 2.1 min on 4 vCPUs (Intel Xeon).", "Together these used 42 vCPU-minutes."]}}